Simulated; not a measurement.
{"formula": "ScNiRh4In2", "space_group": "P4/mmm", "property": "electric field gradients and quadrupole couplings", "method": {"name": "r²SCAN", "program": "our DFT code", "known_error": "In our tests on 74 crystals, none a known magnet or with a U, 83 quadrupole couplings lay typically 10% from the measured ones, but small ones can be far off, and in four salts with nearly degenerate d orbitals Fe's Mössbauer splittings were mostly 1.6 to 3 times too large."}, "notes": ["The gradients are for atoms at rest. Vzz is the tensor's principal value of largest size. A coupling is the size of eQVzz/h, for the isotope's tabulated quadrupole moment Q (Stone, IAEA, INDC(NDS)-0833, 2021). A site's number counts its element's sites in the structure's order.", "Spin–orbit coupling is left out, which can move the gradients at and beside In. In our tests it moved some heavy elements' by next to nothing, and Bi's in Bi₂Se₃ by over half.", "The gradient at Ni is less sure than the known error says. In our repeats of gradients over 0.3 × 10²¹ V/m² that passed our other checks, our DFT code's and VASP's sizes differed by over a quarter at 17 of 48 sites of Ni and 12 of 44 of Ir, against 4% of all others.", "The gradients are those of the magnetic state, whose order, uneven filling of the orbitals or slight distortion can give a site a gradient or an asymmetry that the structure's symmetry forbids. Where it makes a site's atoms differ, the largest is given. An NQR line leaves out the hyperfine field of that order, which would split it.", "The remaining notes are on the crystal's structure and ground state.", "r²SCAN can give a metal moments that are too large, or that the real one lacks, and can choose the wrong order."], "caution": "Some of these results are doubtful; see the notes after them.", "values": {"sites": {"Sc": {"Vzz_1e21_V_per_m2": -0.04, "asymmetry": 0.0, "isotope": "45Sc", "quadrupole_coupling_size_MHz": 0.226, "highest_NQR_line_MHz": 0.048}, "Ni": {"Vzz_1e21_V_per_m2": 8.62, "asymmetry": 0.0, "isotope": "61Ni", "quadrupole_coupling_size_MHz": 33.8, "highest_NQR_line_MHz": 16.9}, "Rh": {"Vzz_1e21_V_per_m2": 1.02, "asymmetry": 0.29}, "In1": {"Vzz_1e21_V_per_m2": -2.34, "asymmetry": 0.0, "Vzz_axis": "along c", "isotope": "115In", "quadrupole_coupling_size_MHz": 43.7, "highest_NQR_line_MHz": 7.29}, "In2": {"Vzz_1e21_V_per_m2": 2.7, "asymmetry": 0.0, "Vzz_axis": "along c", "isotope": "115In", "quadrupole_coupling_size_MHz": 50.4, "highest_NQR_line_MHz": 8.4}}}, "structure": {"cell": {"a": 4.423, "c": 6.299}, "sites": [["Sc", "1a", 0, 0, 0], ["Ni", "1d", 0.5, 0.5, 0.5], ["Rh", "4i", 0, 0.5, 0.2617], ["In", "1b", 0, 0, 0.5], ["In", "1c", 0.5, 0.5, 0]], "relaxed_in": "r²SCAN", "starting_structure": "a calculated one from the Open Quantum Materials Database"}, "ground_state": {"method": "r²SCAN", "program": "our DFT code", "energy_above_hull_meV_per_atom": 37, "magnetic_order": "antiferromagnetic"}, "notes_on_the_results": {"notes": ["By Löwdin's projections, In1's p orbital along the axis of Vzz holds 0.77 electrons, and the two across it 0.77 each on average; In2's p orbital along the axis of Vzz holds 0.80 electrons, and the two across it 0.81 each on average. These counts move charge from anions to cations, so they compare only between sites with like neighbours, and to about 0.03 electron. In our tests an imbalance of under 0.2 electron followed the gradient poorly.", "At Sc, Ni and Rh, a coarser mesh of k-points may change the gradient by up to a quarter, or by 0.04 × 10²¹ V/m² where it is small."]}, "run_times": {"this_property": ["Our DFT code, r²SCAN single point with electric field gradients, 2 runs (16 atoms, spin-polarised): 30 s (384 k-points) and 37 s (768 k-points) on 16 vCPUs.", "Our DFT code, r²SCAN single point (16 atoms, 384 k-points, spin-polarised): 32 s on 16 vCPUs (Intel Xeon).", "Together these used 26 vCPU-minutes."]}}